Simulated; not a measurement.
{"material": "amorphous SiO₂/largely crystalline HfO₂ with an oxide layer of 75% Ag and 25% Be", "family": "dipole layers between amorphous silica and largely crystalline hafnia", "design": {"dopant": "Be", "codopant": "Ag", "share": 75}, "added_cations_1e14_per_cm2": {"Ag": 5.44, "Be": 1.81}, "method": "Learned potentials made this structure. NEP89 quenched the two films, and PET-MAD relaxed them, and then, with every mass set to 25 u, melted the middle of the stack at 5000 K, held it at 3200 K for 4.5 ps, cooled it to 1400 K in 9 ps and then to 100 K, and relaxed it. r²SCAN at 500 eV (PAW, Γ point, dipole correction) then relaxed it for up to 12 steps, towards 0.12 eV/Å. Atoms tagged 0 stayed where the potentials put them, and those tagged 2 moved as one body. The undoped stacks' and crystalline oxides' values were calculated beforehand in the DFT code, with the same PAW files. A threshold shift is the vacuum step of a blank, which is the same stack with a layer of HfO₂, less this stack's.", "check_against_measurements": "This method missed its check: for six elements, differences between mean shifts were 0.32 V off, where 0.25 was allowed and predicting no change gives 0.44. That supports a large change's direction, and not its size. The other quantities are unchecked. No measured shift was compared for Ag. No measured shift was compared for Be.", "limits": "There is no silicon channel, gate metal or fixed charge, and the layer was put at the interface by hand. The potentials have no explicit long-range electrostatics. PET-MAD's energies favour large dipoles more than r²SCAN's do, so it probably exaggerates differences between layers. The slab's free faces can set its gap. The melt's height is fixed by an assumed volume for each oxide, which the added thickness mostly repeats.", "note": "This is one small glass. Its step scatters from glass to glass by 0.6 to 1.2 V, depending on the layer, so only the mean of many is a prediction. A state's shares are as the DFT code divides it among the atoms, and another division would give other shares.", "zero_of_the_shifts": "The blank only adds HfO₂ to HfO₂, which should shift nothing, yet its vacuum step lies 0.26 ± 0.05 V from that of the stack with no layer, for an unknown cause. So the zero of these shifts is unsure by about that much, and those from the blank were mostly more negative than the measured ones.", "threshold_shift_of_all_cells_V": {"mean": -0.872, "standard_error": 0.078, "cells": 122, "mean_from_the_stack_with_no_layer": -0.612}, "r2SCAN": {"vacuum_step_hafnia_less_silica_eV": -0.161, "slab_gap_eV": 2.344, "highest_filled_state_shares": {"O": 0.45, "Si": 0.0, "Hf": 0.03, "Ag": 0.51, "Be": 0.0}, "lowest_empty_state_shares": {"O": 0.41, "Si": 0.04, "Hf": 0.07, "Ag": 0.48, "Be": 0.0}, "threshold_shift_V": -0.755, "largest_force_left_eV_per_angstrom": 0.579, "dopants": {"Ag": {"effective_coordination_number": 3.08, "oxygen_bond_angstrom": 2.266, "share_of_its_oxygens_on_Si": 0.56, "share_of_its_oxygens_on_Hf": 0.56}, "Be": {"effective_coordination_number": 2.96, "oxygen_bond_angstrom": 1.533, "share_of_its_oxygens_on_Si": 0.33, "share_of_its_oxygens_on_Hf": 0.67}}, "Si_O_Si_bridges": 44, "oxygens_on_one_Si": 8, "O_O_bonds": 0}, "structure_from_the_learned_potentials": {"cell_angstrom": [10.5, 10.5, 29.0], "elements": "O O O O O O O O O O Si O O Si O Si O Si Si Si O O Si O Si Si O O O O O O O O O Si Si Si Si O O O O Si Si Si Si O O O O O O Si O Si Si Si O Si Si O O O Si O O O O O O O O O Hf O O Hf O O O O Hf Hf O Hf Hf O O O O O O O Hf Hf Hf O O O Hf O O O O Hf O O O O O Hf Hf O O O O Hf O O O Hf Hf O O Hf Hf O O O Hf O Hf O O Hf Hf O Hf O Hf O O O Ag O O O O Ag Ag Ag Be Ag O Be Ag", "tags": "1111110101100110011011001100011111101000000011001010110101000101010000002122121222221111211211111221122111122212122222112121221122222111112122111111111111111", "positions_angstrom": [[4.694, 6.227, 11.322], [3.929, 1.978, 14.186], [8.44, 9.495, 10.34], [0.342, 10.192, 11.14], [10.041, 4.495, 10.884], [0.084, 3.868, 16.409], [4.453, 9.65, 7.119], [0.234, 0.586, 13.622], [8.537, 1.467, 6.67], [8.557, 6.947, 11.107], [1.873, 4.925, 12.89], [7.376, 3.233, 5.357], [0.946, 4.693, 7.359], [3.478, 0.564, 13.605], [5.749, 0.162, 10.956], [6.876, 3.673, 9.28], [5.668, 2.308, 6.882], [6.205, 10.38, 12.498], [0.814, 3.473, 10.68], [7.638, 4.477, 6.398], [7.485, 4.708, 10.351], [6.992, 2.116, 9.733], [7.037, 1.801, 6.142], [3.736, 7.984, 9.178], [0.885, 0.833, 12.172], [9.84, 10.091, 9.865], [4.227, 7.091, 6.771], [0.634, 2.072, 6.95], [2.06, 8.692, 7.252], [7.173, 9.017, 12.529], [2.502, 0.738, 12.296], [1.201, 6.395, 12.714], [6.887, 1.143, 13.144], [0.346, 2.179, 11.504], [1.086, 3.998, 13.972], [10.15, 5.696, 7.383], [7.615, 8.332, 11.125], [1.544, 3.213, 7.688], [5.978, 0.838, 9.529], [6.539, 0.26, 5.765], [0.088, 8.867, 9.084], [5.784, 6.479, 8.747], [7.687, 3.846, 7.896], [4.573, 2.698, 8.008], [4.73, 5.914, 13.026], [5.007, 7.16, 9.996], [0.469, 8.68, 7.502], [9.09, 5.178, 6.257], [6.191, 8.154, 10.418], [5.279, 3.87, 8.923], [4.764, 7.31, 13.779], [10.352, 9.984, 6.727], [2.01, 4.222, 11.437], [0.951, 0.38, 15.075], [9.738, 0.863, 8.857], [1.364, 3.48, 15.523], [5.798, 6.813, 7.14], [8.893, 5.511, 10.341], [4.536, 1.378, 8.964], [9.944, 0.983, 7.257], [3.575, 8.362, 7.589], [5.726, 4.846, 13.894], [6.461, 5.6, 6.311], [3.397, 5.044, 13.36], [6.073, 9.755, 6.982], [4.747, 10.102, 13.283], [9.519, 5.755, 8.876], [6.605, 8.215, 6.83], [3.15, 3.108, 7.347], [6.627, 10.364, 8.398], [1.504, 2.949, 9.276], [10.481, 7.232, 6.985], [4.756, 1.518, 21.826], [2.88, 3.902, 15.891], [1.254, 8.239, 23.215], [1.252, 9.493, 21.632], [4.989, 0.386, 17.849], [6.503, 5.655, 22.115], [10.186, 3.177, 18.972], [1.256, 6.768, 21.827], [6.502, 4.28, 23.585], [8.25, 9.495, 21.632], [10.004, 5.656, 22.115], [4.756, 2.988, 23.217], [4.522, 8.165, 17.854], [1.311, 4.199, 19.519], [8.671, 9.191, 16.428], [9.089, 8.301, 18.48], [8.253, 6.771, 21.825], [1.411, 5.587, 18.039], [5.071, 3.255, 17.312], [1.257, 4.242, 21.635], [7.091, 7.79, 16.611], [6.468, 0.276, 20.029], [3.005, 6.91, 18.536], [1.406, 9.516, 19.616], [4.791, 3.39, 15.275], [3.006, 1.84, 23.643], [3.003, 4.281, 23.593], [6.526, 8.318, 19.534], [8.192, 4.162, 19.39], [9.999, 1.842, 23.642], [3.006, 7.092, 23.643], [6.505, 5.447, 19.941], [7.968, 0.126, 17.778], [6.399, 6.831, 18.253], [10.009, 5.557, 19.96], [6.503, 9.532, 23.59], [8.254, 1.523, 21.817], [4.754, 6.77, 21.824], [2.935, 0.248, 19.852], [10.001, 0.405, 22.116], [4.728, 4.076, 19.311], [6.502, 7.089, 23.642], [10.004, 7.091, 23.641], [4.76, 9.494, 21.63], [4.751, 4.243, 21.634], [3.003, 0.406, 22.115], [1.242, 8.089, 18.21], [8.206, 2.994, 17.621], [1.253, 1.518, 21.832], [4.78, 9.584, 19.388], [4.755, 8.239, 23.215], [10.083, 10.451, 19.976], [3.004, 9.532, 23.584], [8.254, 2.989, 23.211], [6.533, 1.755, 17.684], [6.451, 2.944, 19.437], [8.254, 4.247, 21.629], [6.508, 1.838, 23.64], [8.253, 8.24, 23.216], [10.002, 4.283, 23.586], [6.506, 0.403, 22.114], [3.054, 5.505, 20.039], [8.205, 5.685, 18.032], [10.098, 6.636, 17.975], [8.163, 9.695, 19.559], [3.077, 8.256, 19.974], [1.254, 2.991, 23.219], [6.36, 2.031, 15.603], [3.005, 5.653, 22.12], [9.999, 9.533, 23.587], [4.696, 5.693, 18.058], [9.727, 7.333, 16.142], [0.162, 6.909, 14.424], [2.478, 10.254, 14.699], [7.611, 10.17, 15.161], [1.37, 1.822, 15.681], [2.939, 3.1, 19.195], [5.26, 9.017, 15.661], [1.081, 7.741, 11.021], [3.009, 1.512, 17.547], [7.063, 1.006, 14.654], [2.768, 7.994, 14.321], [0.046, 10.03, 16.044], [9.722, 3.16, 17.461], [6.782, 6.289, 15.152]]}, "structure_after_r2SCAN": {"cell_angstrom": [10.5, 10.5, 29.0], "elements": "O O O O O O O O O O Si O O Si O Si O Si Si Si O O Si O Si Si O O O O O O O O O Si Si Si Si O O O O Si Si Si Si O O O O O O Si O Si Si Si O Si Si O O O Si O O O O O O O O O Hf O O Hf O O O O Hf Hf O Hf Hf O O O O O O O Hf Hf Hf O O O Hf O O O O Hf O O O O O Hf Hf O O O O Hf O O O Hf Hf O O Hf Hf O O O Hf O Hf O O Hf Hf O Hf O Hf O O O Ag O O O O Ag Ag Ag Be Ag O Be Ag", "tags": "1111110101100110011011001100011111101000000011001010110101000101010000002122121222221111211211111221122111122212122222112121221122222111112122111111111111111", "positions_angstrom": [[4.797, 6.372, 11.245], [4.284, 2.396, 13.909], [8.607, 9.596, 10.502], [0.645, 10.363, 10.973], [10.028, 4.478, 10.89], [0.653, 4.085, 16.513], [4.453, 9.65, 7.119], [0.581, 0.356, 13.519], [8.537, 1.467, 6.67], [8.562, 6.968, 11.115], [2.026, 5.38, 12.734], [7.376, 3.233, 5.357], [0.946, 4.693, 7.359], [3.752, 0.943, 13.576], [5.742, 0.145, 10.934], [6.876, 3.673, 9.28], [5.668, 2.308, 6.882], [6.347, 10.56, 12.458], [0.897, 3.576, 10.716], [7.638, 4.477, 6.398], [7.494, 4.724, 10.328], [6.993, 2.114, 9.716], [7.037, 1.801, 6.142], [3.736, 7.984, 9.178], [1.163, 0.89, 12.126], [9.974, 10.13, 9.884], [4.227, 7.091, 6.771], [0.634, 2.072, 6.95], [2.06, 8.692, 7.252], [7.207, 9.107, 12.539], [2.784, 0.85, 12.23], [1.526, 6.881, 12.456], [7.034, 1.426, 12.841], [0.594, 2.316, 11.671], [1.187, 4.762, 13.967], [10.15, 5.696, 7.383], [7.711, 8.405, 11.149], [1.544, 3.213, 7.688], [5.978, 0.838, 9.529], [6.539, 0.26, 5.765], [0.088, 8.867, 9.084], [5.784, 6.479, 8.747], [7.687, 3.846, 7.896], [4.573, 2.698, 8.008], [4.843, 6.203, 12.92], [5.11, 7.275, 9.961], [0.469, 8.68, 7.502], [9.09, 5.178, 6.257], [6.341, 8.247, 10.309], [5.279, 3.87, 8.923], [4.812, 7.642, 13.571], [10.352, 9.984, 6.727], [2.032, 4.533, 11.34], [1.263, 0.816, 14.942], [9.738, 0.863, 8.857], [1.625, 3.896, 15.28], [5.798, 6.813, 7.14], [8.909, 5.524, 10.355], [4.536, 1.378, 8.964], [9.944, 0.983, 7.257], [3.575, 8.362, 7.589], [5.963, 5.283, 13.71], [6.461, 5.6, 6.311], [3.548, 5.288, 13.233], [6.073, 9.755, 6.982], [4.98, 10.382, 13.388], [9.519, 5.755, 8.876], [6.605, 8.215, 6.83], [3.15, 3.108, 7.347], [6.627, 10.364, 8.398], [1.504, 2.949, 9.276], [10.481, 7.232, 6.985], [5.082, 2.648, 21.419], [3.164, 4.139, 15.692], [1.58, 9.369, 22.809], [1.577, 10.623, 21.226], [5.256, 1.286, 17.476], [6.828, 6.784, 21.708], [10.424, 4.092, 18.998], [1.582, 7.898, 21.421], [6.828, 5.41, 23.179], [8.576, 10.625, 21.226], [10.329, 6.786, 21.709], [5.081, 4.117, 22.81], [4.825, 9.094, 17.491], [1.625, 5.166, 19.12], [9.031, 10.013, 16.113], [9.364, 9.189, 18.171], [8.579, 7.9, 21.418], [1.736, 6.487, 17.571], [5.482, 4.11, 17.008], [1.583, 5.372, 21.229], [7.376, 8.699, 16.183], [6.817, 1.373, 19.561], [3.287, 7.889, 18.16], [1.701, 10.562, 19.204], [5.122, 3.855, 15.008], [3.331, 2.97, 23.236], [3.329, 5.411, 23.187], [6.818, 9.334, 19.14], [8.497, 5.138, 19.065], [10.325, 2.971, 23.236], [3.331, 8.221, 23.236], [6.803, 6.512, 19.562], [8.225, 0.98, 17.373], [6.711, 7.79, 17.874], [10.373, 6.614, 19.553], [6.829, 10.661, 23.184], [8.58, 2.653, 21.41], [5.08, 7.9, 21.417], [3.233, 1.292, 19.464], [10.327, 1.535, 21.709], [5.059, 5.094, 18.963], [6.828, 8.219, 23.236], [10.329, 8.221, 23.235], [5.086, 10.624, 21.224], [5.077, 5.372, 21.228], [3.329, 1.535, 21.709], [1.512, 8.987, 17.956], [8.568, 3.772, 17.449], [1.578, 2.648, 21.426], [5.081, 10.534, 19.036], [5.081, 9.369, 22.808], [10.39, 11.488, 19.549], [3.33, 10.662, 23.178], [8.579, 4.119, 22.805], [6.864, 2.627, 17.544], [6.754, 3.985, 19.194], [8.58, 5.377, 21.223], [6.834, 2.968, 23.233], [8.579, 9.37, 22.81], [10.328, 5.413, 23.18], [6.832, 1.532, 21.708], [3.334, 6.558, 19.642], [8.514, 6.594, 17.648], [10.425, 7.565, 17.654], [8.49, 10.664, 19.163], [3.399, 9.306, 19.566], [1.579, 4.121, 22.813], [6.703, 2.626, 15.315], [3.33, 6.783, 21.713], [10.324, 10.662, 23.181], [5.008, 6.642, 17.644], [10.102, 8.212, 15.778], [0.638, 7.655, 14.152], [2.845, 10.761, 14.813], [8.415, 11.09, 14.704], [1.464, 2.382, 14.759], [3.293, 4.115, 18.966], [5.733, 10.285, 15.681], [2.004, 8.332, 10.939], [3.282, 2.457, 17.365], [7.457, 1.672, 14.306], [3.312, 8.5, 14.769], [0.468, 10.858, 16.213], [10.081, 3.72, 17.508], [6.934, 7.174, 14.713]]}, "run_times": ["melt and quench of 2 cells with the learned potential PET-MAD, 64 runs (157 atoms): 2,013 to 5,368 s each on 4 vCPUs (AMD EPYC, Intel Xeon).", "r²SCAN relaxation, 124 runs (157 atoms): 107 to 749 s each on 16 vCPUs (AMD EPYC, Intel Xeon).", "HSE06 single point, 4 runs (157 atoms): 592 to 692 s each on 16 vCPUs (AMD EPYC)."]}